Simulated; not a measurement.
{"formula": "BaZnV2O7", "space_group": "P2_1/c", "property": "Bader charges", "method": {"name": "r²SCAN, with Bader's analysis of the density", "program": "our DFT code", "known_error": "In our tests on over 100 crystals, our DFT code's and VASP's mean charges of an element differed by 0.01 e in the median, and by about 0.3 e at most, in perchlorates, where our DFT code's match a calculation with all the electrons."}, "notes": ["Sites are numbered by element in the order of the structure's list, and are given only where an element's atoms differ by 0.05 e or more.", "A Bader charge is not an oxidation state: in a salt it's usually smaller, and in an alloy it also counts how the atoms share the space.", "Our own script averages the atoms' charges, and gives any maximum of the density on a bond between two like atoms of a non-metal or metalloid to those atoms.", "The remaining notes are on the crystal's structure and ground state.", "A crystal with this formula and space group has been made, but this one began from another, predicted structure, and needn't have the same arrangement of atoms.", "In our tests on thirteen oxides of pentavalent V, the gap in r²SCAN was from 13% narrower than the measured one to 30% wider, and more often wider."], "caution": "The crystal's structure or ground state is in some doubt; see the notes after the results.", "values": {"mean_charges_e": {"Ba": 1.69, "Zn": 1.43, "V": 2.24, "O": -1.09}, "charges_of_unlike_sites_e": {"O1": -1.14, "O2": -1.09, "O3": -1.14, "O4": -1.04, "O5": -1.02, "O6": -1.09, "O7": -1.08}, "mean_basin_volumes_Å3": {"Ba": 23.9, "Zn": 10.0, "V": 7.5, "O": 15.3}}, "structure": {"cell": {"a": 5.561, "b": 15.182, "c": 8.763, "beta": 122.33}, "sites": [["Ba", "4e", 0.0689, 0.2161, 0.353], ["Zn", "4e", 0.0729, 0.5494, 0.867], ["V", "4e", 0.4161, 0.0632, 0.2135], ["V", "4e", 0.4165, 0.6323, 0.6668], ["O", "4e", 0.2185, 0.142, 0.71], ["O", "4e", 0.2397, 0.0531, 0.3217], ["O", "4e", 0.2221, 0.5534, 0.131], ["O", "4e", 0.2695, 0.7155, 0.5233], ["O", "4e", 0.3496, 0.1617, 0.1204], ["O", "4e", 0.3121, 0.5267, 0.5582], ["O", "4e", 0.2975, 0.6369, 0.8079]], "relaxed_in": "r²SCAN", "starting_structure": "a calculated one from the Alexandria database"}, "ground_state": {"method": "r²SCAN", "program": "our DFT code", "energy_above_hull_meV_per_atom": 0, "magnetic_order": "none"}, "notes_on_the_results": {"notes": ["The remaining notes are on the crystal's structure and ground state.", "The crystal's relaxation moved far from the starting structure.", "Learned potentials relaxed some other structures of this formula and put them higher, and DFT didn't calculate them, so one may still be lower."]}, "run_times": {"this_property": ["Our DFT code, r²SCAN single point with Bader charges (44 atoms, 72 k-points): 55 s on 16 vCPUs (Intel Xeon)."]}}